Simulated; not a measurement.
{"series": "The residual resistivity of Cu (fcc) with Ru on sites of Cu", "what_changes": "their number", "about": "These values are gathered from the members' own records, and the series may have further members that aren't given here. A pair of members is compared in the methods that have both. The methods disagree on it if two put it in opposite orders, each by more than any stated margin, and it's otherwise too close to tell if one is within that margin. Signs are counted likewise. A percentage is null where the mean size is within the margin. Agreement between methods doesn't show that they're right.", "quantities": [{"quantity": "the residual resistivity, in µΩ·cm", "methods_and_checks": ["The Kubo–Greenwood formula on plane-wave DFT in VASP, with our own extrapolation from an added scattering rate η to none, in three random supercells of about 200 sites, with their atoms at rest after relaxations by a learned potential and then PBEsol. The cells' scatter leaves a value unsure by several per cent or more, in all the methods alike, so close members' order is unsure. We didn't calculate whether a crystal would hold so much disorder. We compared about 680 of our results with about 3 defects for each 100 sites, in PBEsol, with the dilute limit by another method and program, which they needn't match exactly. In hosts with ample carriers, about 530 defects with no spin gave a median of 0.99 times that limit, with four fifths between 0.78 and 1.22 times, and all between 0.3 and 2.5. Another 70 weak scatterers, whose limit is under 5 µΩ·cm, gave 0.8 to 2.3 times, and 34 that were run with spin 0.2 to 1.9. In semimetals and other hosts with few carriers, 46 gave 0.1 to 3.3 times. That leaves out the cases that we call unresolved and ten whose guests lay in another place, and no larger amount was compared. The functionals share these errors, so their spread is no bound on them. This method narrowly passed its lab check on crystals. r²SCAN (or PBEsol, for three with moments) was off by a factor of 1.32 on average, where our limit for passing is 1.35, against the measured residual resistivities of 21 crystals with 2 to 26% of vacancies or solutes. It gave 0.6 to 1.3 times the measured value, but 3.5 times for one nitride whose perfect crystal is unstable. It put in the right order all ten pairs that differ only in amount, and whose measured values differ by over 20%. None had interstitials or exchanged atoms, and none was of NiAl, TiN, Ru, Mo, Rh or Ir."], "members": [{"member": "2.9 for each 100 of all its sites", "note": "In r²SCAN, PBEsol and LDA the cells differ so much that the value is over 15% unsure.", "r²SCAN": 23.2, "PBEsol": 23.3, "LDA": 23.3}, {"member": "5.8 for each 100 of all its sites", "r²SCAN": 57.0, "PBEsol": 57.2, "LDA": 57.2}, {"member": "12.0 for each 100 of all its sites", "r²SCAN": 110.0, "PBEsol": 109.0, "LDA": 109.0}], "agreement": {"margin": 2.0, "all methods": {"on_each_member's_sign": {"agree": 3, "disagree": 0}, "on_each_pair's_order": {"agree": 3, "disagree": 0}}, "PBEsol against r²SCAN": {"on_each_member's_sign": {"agree": 3, "disagree": 0}, "on_each_pair's_order": {"agree": 3, "disagree": 0}, "mean_difference": -0.233, "mean_absolute_difference_as_percent_of_the_mean_size": 0.7, "mean_absolute_difference_in_changes_between_members_as_percent_of_their_mean_size": 1.4}, "LDA against r²SCAN": {"on_each_member's_sign": {"agree": 3, "disagree": 0}, "on_each_pair's_order": {"agree": 3, "disagree": 0}, "mean_difference": -0.233, "mean_absolute_difference_as_percent_of_the_mean_size": 0.7, "mean_absolute_difference_in_changes_between_members_as_percent_of_their_mean_size": 1.4}}}]}